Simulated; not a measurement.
{"film": "amorphous In–Ga–Zn oxide (In:Ga:Zn = 5:1:6)", "defect": "one H in an oxygen vacancy", "method": "Plane-wave PAW DFT in VASP 6.6.1, with the potentials In_d, Ga_d_GW, Zn, O and H, at 450 eV, in a periodic amorphous cell of about 72 metal atoms, made self-consistent at the one k-point (¼, ¼, ¼). Each run begins with a rough one in PBEsol, which in a charged cell gives a BRMIX warning, as it starts from neutral atoms. Every run is a single point at a structure that r²SCAN relaxed in our DFT code, in a cell that a learned potential had quenched. A defect's structure is a minimum from a search about one site. It needn't be the lowest there, nor its charge the stable one. The cell has one defect for about 100 O, and a uniform background cancels any charge. Its O are matched to the perfect film's by the least movement, which also names any vacant site, and a distance from the defect is from the nearest of that site and its H. r²SCAN and LAK are meta-GGAs, and HSE06 is a screened hybrid. A shift is a core electron's binding energy, as XPS sees it, less its element's mean in the perfect cell. An initial-state shift has no hole, and is that of the depth of r²SCAN's 1s level, for the metals too. A shift with the hole comes from the cost in total energy of taking an electron from one atom's O 1s, In 3d, Ga 2p or Zn 2p shell and out of the cell, while the valence electrons relax, without spin, and the atoms and the other core electrons are held. That cost less the 1s level's depth is set against its mean over eight O, or two atoms of that metal, drawn at random from the perfect cell, and the difference is added to the initial-state shift. A defect's cell is aligned with the perfect one on the levels of the half of the atoms that lie furthest from the defect. The atoms described are any hydroxyl's O, the nearest metal to any H on metal and, where electrons are trapped, the nearby metal or pair of metals whose spheres gain most s electrons in r²SCAN. Beside an H, those must also match the metals that hold the electrons in our DFT code. If that leaves no O or no metal, the most changed one is added, which is that within 4 Å whose 1s level the defect moves most, up or down. In, Ga and Zn count as bonded to O within 2.65, 2.35 and 2.5 Å, and to H within 2.45, 2.2 and 2.25, and H to O within 1.3.", "film's_making": "The film is modelled by 7 cubic, periodic and stoichiometric cells of 162 atoms, with no surface and no hydrogen of their own. A learned potential cooled each from a melt, at 10 K/ps from 1,900 to 700 K, at no pressure. 1 more of this film's cells was dropped for beginning to crystallise. r²SCAN relaxed the cells to zero pressure, though a cube keeps a shear stress of about 1 GPa, and aged them: it put a vacancy (neutral, and +2) or a proton at each O, or a hydride beside each metal atom, relaxed, undid that and relaxed again, and kept any form that was over 0.04 eV lower with no O–O or metal–metal bond. A wider search can still find lower ones. A sputtered or ALD film isn't made so, and its structure may differ.", "known_errors": "An initial-state shift can have the wrong sign beside a defect: in our first 450 or so defects, r²SCAN's hole added 0.4 to 1.0 eV at a hydroxyl, and took 0.3 to 1.0 eV from a metal with trapped electrons, 0.2 ± 0.1 from a hydride's metal and 0.1 ± 0.2 from an O beside a vacancy. Beside a charged defect that was alone, with no free carriers, the shifts would be roughly 0.2 eV higher for each positive charge and lower for each negative one, which can be 100% of them, and that isn't added. The few drawn atoms leave the zero of the shifts with a hole unsure by about 0.04 eV, or 8% of a shift of 0.5 eV. In five defects' cells, a cutoff of 600 eV or four k-points moved r²SCAN's shifts by at most 0.01 eV, or 2% of their mean size. Between gases, such shifts were within about 5% of those of PySCF with all electrons, though each metal had only two or three gases. No larger cell was tried, and no second code has repeated a film.", "lab_check": "Against hydroxyls' measured O 1s shifts in eight crystalline hydroxides and oxyhydroxides, r²SCAN's were 14% (0.16 eV) off on average, mostly too small, which passes our bar of 25%. LAK's and HSE06's were 12% off. In amorphous InGaZnO₄, ZnGa₂O₄ and ZnAl₂O₄, seven separations of O 1s from a metal's line, less the same in that metal's own oxide, were 92% (0.23 eV) off in r²SCAN, which misses that bar, though the sources themselves scatter by 0.1 to 0.3 eV. The shifts of metal–metal bonds in GaSe and InSe had the right sign and were 33% too small, but are too few for a test. No shift at a vacancy or a hydride was checked.", "series": "XPS shifts: single H atoms in oxygen vacancies in amorphous In–Ga–Zn oxide (In:Ga:Zn = 5:1:6)", "cell": {"name": "cell 4, site 81", "atoms_with_no_defect": "In30 Ga6 Zn36 O90", "side_Å": 12.75, "film's_density_g/cm³": 6.14}, "charge": "+1", "hydrogen_is": "H on metal", "metals_about_the_vacant_site_in_the_perfect_film": "In2Zn2", "atoms_within_4_Å_of_the_defect_or_described_below,_by_their_numbers_in_this_cell,_xyz_in_Å": "the vacant site: 0.32 0.36 -0.34; H 161: 0.00 0.00 0.00; Zn 62: -1.31 0.05 1.06; In 1: 1.30 -1.24 0.78; O 146: -0.81 1.52 -1.84; Zn 64: 2.12 2.11 0.28; Zn 43: -0.93 2.64 -0.28; O 120: 1.99 0.55 1.71; In 20: 0.86 0.97 -2.92; O 92: -0.36 -2.49 1.03; O 104: 2.20 2.13 -1.71; O 145: -0.71 -0.32 2.88; O 103: -2.14 1.94 1.09; O 96: -2.97 -0.79 0.42; O 109: 1.39 -1.17 -2.90; O 147: 2.87 -1.52 -0.58; O 74: 0.73 3.48 0.43; Zn 71: 0.76 0.95 3.19; Zn 48: 3.92 0.08 -1.16; In 12: -2.44 0.78 -2.85; Zn 41: -3.71 1.07 0.20; O 100: -0.80 -0.13 -4.05; In 26: -2.94 -2.38 -0.97; O 82: 4.01 1.44 0.37", "atoms": [{"line": "O 1s of atom 74", "is": "the most changed O within 4 Å", "neighbours_(and_how_many_O_each_metal_has)": "Zn at 1.95 Å (4 O), Zn at 1.99 Å (4 O), Zn at 2.11 Å (5 O), In at 2.16 Å (6 O)", "from_the_defect_Å": 3.24, "in_the_perfect_film": "Zn at 1.99 Å (4 O), Zn at 2.00 Å (5 O), Zn at 2.13 Å (5 O), In at 2.14 Å (6 O)", "moved_from_there_Å": 0.06, "initial-state_shift_in_r²SCAN_eV": 0.08, "of_which_the_change_from_the_perfect_film_eV": 0.27, "shift_with_the_hole_eV": {"r²SCAN": 0.11, "LAK": 0.11, "HSE06": 0.08}}, {"line": "Zn 2p of atom 62", "is": "the nearest metal to an H on metal", "neighbours": "O at 1.95, 1.96 and 2.06 Å; H at 1.69 Å; nearest metal Zn at 2.74 Å", "from_the_defect_Å": 1.69, "in_the_perfect_film": "O at 1.98, 1.99, 2.02 and 2.08 Å; nearest metal Zn at 2.78 Å", "moved_from_there_Å": 0.17, "initial-state_shift_in_r²SCAN_eV": 0.63, "of_which_the_change_from_the_perfect_film_eV": 0.47, "shift_with_the_hole_eV": {"r²SCAN": 0.31, "LAK": 0.3, "HSE06": 0.3}}], "other_atoms_within_4_Å": {"columns": "the atom (and its neighbours), its distance from the defect in Å, its initial-state shift in r²SCAN, and the change in that from the perfect film, in eV", "rows": ["In 1 (4 O and 1 H, was 5 O) 1.95 0.71 0.42", "O 146 (In2Zn, was In2Zn2) 2.21 -0.17 -0.21", "Zn 64 (4 O, was 5 O) 2.59 0.56 0.46", "Zn 43 (4 O) 2.61 -0.12 -0.01", "O 120 (InZn3) 2.65 0.38 0.25", "In 20 (6 O) 2.71 0.21 0.04", "O 92 (In3) 2.72 -0.06 -0.04", "O 104 (InGaZn) 2.92 0.17 0.25", "O 145 (InZn3) 2.98 0.28 0.00", "O 103 (Zn4) 3.09 0.17 0.08", "O 96 (InZn3) 3.10 0.33 0.04", "O 109 (In4) 3.16 0.01 0.04", "O 147 (In2Zn2) 3.17 0.34 0.13", "Zn 71 (4 O) 3.42 -0.11 0.06", "Zn 48 (4 O) 3.69 0.30 0.09", "In 12 (5 O) 3.76 -0.08 -0.06", "Zn 41 (4 O) 3.87 -0.11 0.04", "O 100 (In3Ga) 3.90 0.07 -0.02", "In 26 (5 O) 3.91 0.00 0.04", "O 82 (InZn3) 3.91 0.36 0.21"]}, "initial-state_shifts_in_r²SCAN_of_the_cell's_89_O": {"mean_change_from_the_perfect_film_of_the_12_within_4_Å_eV": 0.08, "greatest_eV": {"here": 0.99, "at_the_same_sites_in_the_perfect_film": 1.01}, "number_over_+0.8_eV": {"here": 2, "at_the_same_sites_in_the_perfect_film": 1}}, "rough_addition_to_the_shifts_beside_the_defect_if_it_were_alone,_with_no_background_or_free_carriers,_as_a_point_charge_in_the_film's_calculated_static_permittivity_eV": 0.19, "mean_seconds_for_one_hole_on_16_vCPUs,_with_the_last_two_starting_from_r²SCAN's_orbitals": {"the start in PBEsol": 236, "r²SCAN": 406, "LAK": 538, "HSE06": 2468}, "run_times": ["r²SCAN ground state, with core levels and field gradients, in VASP, 2 runs (162 atoms): 485 to 558 s each on 16 vCPUs (AMD EPYC, Intel Xeon).", "single points with a core hole in r²SCAN, then LAK, then HSE06, in VASP, 2 runs (162 atoms): 3,264 to 4,036 s each on 16 vCPUs (AMD EPYC).", "LAK ground state, with core levels and field gradients, in VASP (162 atoms): 725 s on 16 vCPUs (Intel Xeon).", "HSE06 ground state, with core levels and field gradients, in VASP (162 atoms): 2,863 s on 16 vCPUs (AMD EPYC)."]}